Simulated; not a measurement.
{"formula": "SiC", "space_group": "F-43m", "property": "the electronic and static permittivities, Born charges and optical vibrations at Γ", "method": {"name": "the dielectric response, starting from the crystal as relaxed in r²SCAN0", "program": "our DFT code", "run_in": "r²SCAN0", "as_run": ["Our DFT code calculated the response to a field and the vibrations at Γ by perturbation theory in r²SCAN0, for the relaxed crystal."], "by_quantity": ["birefringence: r²SCAN0, of the electrons alone, at long wavelengths; in size", "refractive index: r²SCAN0, of the electrons alone, at long wavelengths"], "in_general": "Perturbation theory gives the electronic permittivity and, except in most magnets, the Born charges. Where it can't take the ground state's functional, another stands in. Harmonic vibrations give the ions' part. Against measurements, r²SCAN's electronic permittivity was typically 5% off (HSE06's 2%), at worst 31% high or 66% low, and the top frequency 3%. Across 120 crystals, r²SCAN's static permittivity was typically 4% off below 20, and 21% above. Our DFT code gives the electrons' response and force constants. A repeat uses VASP. Our own scripts take slopes where runs give only forces or Berry phases, impose symmetry and sum rules, find the modes, and apply Gonze and Lee's formulas."}, "notes": ["Our DFT code calculated the response to a field and the vibrations at Γ by perturbation theory in r²SCAN0, for the relaxed crystal."], "values": {"electronic_permittivity": 6.06, "static_permittivity": 9.3, "refractive_index": 2.462, "birefringence": 0, "lowest_optical_vibration_at_Γ_in_cm⁻¹": 822, "highest_vibration_at_Γ_without_the_longitudinal_shift_in_cm⁻¹": 822, "highest_vibration_at_Γ_with_the_longitudinal_shift_in_cm⁻¹": 1016}, "structure": {"cell": {"a": 4.337}, "sites": [["Si", "4a", 0, 0, 0], ["C", "4c", 0.25, 0.25, 0.25]], "relaxed_in": "r²SCAN0", "starting_structure": "a measured one from the Crystallography Open Database"}, "notes_on_the_results": {"notes": ["Electronic permittivity ε∞, with the ions held: 6.06. Well below the gap and above the vibrations, the mean gives a refractive index of 2.462.", "Born charges in e, as means over directions: Si +2.74, C −2.74.", "Static permittivity, with the ions free and the cell held: 9.26. The ions' part comes from the vibration at 822 cm⁻¹, whose kinetic energy is 70% C and 30% Si.", "Optical vibrations at Γ, without the longitudinal shift, in cm⁻¹: 822* (×3). Those marked * are infrared-active. With the field that a long polar wave brings, the highest frequency in any direction is 1016 cm⁻¹."]}, "run_times": {"this_calculation": ["Our DFT code, r²SCAN0 DFPT Γ-point phonons with their ground state (2 atoms, 432 k-points): 11 s on 16 vCPUs (Intel Xeon).", "Our DFT code, r²SCAN0 single point (2 atoms, 5×5×5 k-mesh): 2 s on 16 vCPUs (Intel Xeon).", "Our DFT code, r²SCAN0 DFPT permittivity and Born charges with their ground state, 2 runs (2 atoms): 3 s (5×5×5 k-mesh) and 8 s (432 k-points) on 16 vCPUs (Intel Xeon).", "Together these used 6.4 vCPU-minutes."]}}